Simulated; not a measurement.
{"formula": "Rb2AmP4O12", "space_group": "I-4", "property": "magnetic ordering temperature, exchange couplings and magnons", "method": {"name": "r²SCAN fit to collinear orders' energies, with a classical Monte Carlo", "program": "The DFT code and UppASD 6.0.2", "known_error": "Our tests had too few crystals with such spins to give its error."}, "notes": ["These values belong to the calculated collinear order, which may well not be the real one, and another order would have others.", "The couplings are from the energies of collinear orders, with the relaxed crystal held. 6 runs were made, in cells of up to 38 atoms. The k-meshes have 32 to 36 points.", "The Curie–Weiss temperature is much rougher than an ordering temperature, and can have the wrong sign where couplings compete.", "With the same couplings, quantum spins S would have mean-field and Curie–Weiss temperatures (S + 1)/S times as large as these classical ones.", "The remaining notes are on the crystal's structure and ground state.", "Nearly all the compounds of Am from which the hull is built are copies of like elements' compounds, so a missing competing phase is likelier than usual.", "A partly filled 5f shell has several states in r²SCAN, and a calculation can end in one that is up to 0.1 eV per atom above the lowest, with another gap and another ranking of the magnetic orders. In our tests against measurement, r²SCAN bound trivalent americium too weakly, by about 0.8 eV for each Am atom, and tetravalent by 0.4. So it can make americium divalent where it really isn't.", "The ground state's moments on americium are the spins alone, without the orbital moments that spin–orbit coupling brings. In trivalent americium, the usual kind, the orbital moment cancels the spin, so americium may really have no moment.", "r²SCAN puts the filled 5f levels of americium too high and the empty ones too low, so the real gap may be much wider than r²SCAN's, as it was by 1.5 to 2 eV in our tests of three dioxides.", "The ground state's two gaps alone don't show whether spin–orbit coupling has inverted the bands.", "With spin–orbit coupling a gap in r²SCAN is usually too narrow, unless the bands are inverted, so it needn't be nearer the real one than the gap without.", "r²SCAN can choose the wrong magnetic order, or give one to a crystal that really has none."], "caution": "Some of these results are doubtful; see the notes after them.", "structure": {"cell": {"a": 7.591, "c": 10.359}, "sites": [["Rb", "4e", 0, 0, 0.1729], ["Am", "2c", 0, 0.5, 0.25], ["P", "8g", 0.157, 0.2142, 0.5311], ["O", "8g", 0.0501, 0.8093, 0.5652], ["O", "8g", 0.1224, 0.6863, 0.0444], ["O", "8g", 0.1859, 0.7498, 0.3439]], "relaxed_in": "r²SCAN", "starting_structure": "a guess, made by putting other elements into another crystal's structure, with its cell estimated from like compounds, by learned potentials and a fit to DFT's volumes"}, "values": {"curie_temperature_K": null}, "ground_state": {"method": "r²SCAN", "program": "dft", "energy_above_hull_meV_per_atom": 42, "magnetic_order": "ferromagnetic", "kind_of_order_is_decided_in_this_method": false}, "notes_on_the_results": {"notes": ["Because of the f moments of Am, none of the figures below is given as a value.", "They are fitted to E = −Σ J e·e over pairs of unit vectors, so a positive J favours parallel spins. There are 2 couplings, out to 7.6 Å, which take in those of longer bonds. The fit misses the energies by 0.00 meV per spin, where those energies span 0.94 meV per spin. The spins are Am 7.0 μB, by the orders' net moments. Spin–orbit coupling is left out, and the functional describes the f moments of Am badly, so what follows may be far from the truth.", "The chief couplings in meV, each with the first atom's number of such neighbours: Am–Am +0.12 (8 at 7.46 Å), +0.02 (4 at 7.59 Å).", "All of one atom's couplings add up to: Am +1.01 meV.", "In the model this order is stable against every small turn, so no spiral, canting or other order lies lower.", "In a classical Monte Carlo (UppASD) it orders at 3.1 K, against 3.9 K in mean field. The Curie–Weiss temperature is +3.9 K for these classical spins.", "Magnons, by UppASD's linear spin-wave theory without anisotropy: their band is 0.53 meV wide, and the stiffness D of ħω = Dq² is 2.6 meV Å², the geometric mean of three principal values that run from 2.2 to 3.6. That is an exchange stiffness A of 0.02 pJ/m.", "The remaining notes are on the crystal's structure and ground state.", "The magnetic order is undecided, since the lowest states are too close to rank with confidence. The spins lie 7.5 Å or more apart and hardly couple, so they would be paramagnetic at all but the lowest temperatures.", "The gap depends on the order: in r²SCAN and on the same k-points, another state, with opposed spins and no net moment, has a gap that is 0.06 eV wider."]}, "run_times": {"this_property": ["r²SCAN single point, 6 runs (38 atoms, spin-polarised): from 40 s (36 k-points) to 2.3 min (32 k-points) on 16 vCPUs (Intel Xeon), summing to 8.0 min.", "UppASD, classical Heisenberg Monte Carlo temperature scan with the model's ground state and spin waves (1 spin and 6 couplings per cell, supercells of some thousands of spins): 32 s on 16 vCPUs (AMD EPYC).", "Together these used 2.3 vCPU-hours."]}}